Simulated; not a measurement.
{"formula": "Li2ZnSnSe4", "space_group": "Pc", "property": "Mössbauer parameters", "of": {"nucleus": "119Sn"}, "method": {"name": "r²SCAN", "program": "dft", "known_error": "In our tests its isomer shifts missed 27 measured ones by 0.12 mm/s on average, and its splittings were typically a quarter off, and too large for tin(II)."}, "notes": ["The parameters are for atoms at rest. Velocities are for the γ ray of 23.87 keV. The splitting has the sign of eQVzz, for the excited level's tabulated quadrupole moment Q of −132 mb (Stone, IAEA, INDC(NDS)-0833, 2021).", "The isomer shift is against CaSnO₃ or SnO₂, from the density at the nucleus by a straight line that is fitted to the measured shifts of 27 sites. How well it ranks similar crystals hasn't been tested.", "Spin–orbit coupling is left out, which can move the gradients at and beside Sn. In our tests it moved some heavy elements' by next to nothing, and Bi's in Bi₂Se₃ by over half.", "The remaining notes are on the crystal's structure and ground state.", "The gap in r²SCAN is typically 20 to 30% too narrow, by our tests."], "values": {"sites": {"Sn": {"isomer_shift_mm_per_s": 1.54, "quadrupole_splitting_mm_per_s": -0.08, "Vzz_1e21_V_per_m2": 0.87, "asymmetry": 0.66, "Vzz_axis": "at 64° to its shortest bond (to Se)"}}}, "structure": {"cell": {"a": 6.732, "b": 7.068, "c": 10.738, "beta": 128.78}, "sites": [["Li", "2a", 0, 0.1598, 0], ["Li", "2a", 0.2534, 0.335, 0.755], ["Zn", "2a", 0.7475, 0.3249, 0.2509], ["Sn", "2a", 0.4995, 0.1729, 0.5028], ["Se", "2a", 0.1166, 0.1822, 0.4982], ["Se", "2a", 0.382, 0.3277, 0.2515], ["Se", "2a", 0.6275, 0.1673, 0.0086], ["Se", "2a", 0.8689, 0.3455, 0.7507]], "relaxed_in": "r²SCAN", "starting_structure": "a measured one from the Crystallography Open Database"}, "ground_state": {"method": "r²SCAN", "program": "dft", "energy_above_hull_meV_per_atom": 0, "magnetic_order": "none"}, "notes_on_the_results": {"notes": ["By Löwdin's projections, Sn's valence shell holds 1.24 s and 2.02 p electrons, of which the p orbital along the axis of Vzz holds 0.67 electrons, and the two across it 0.67 each on average. These counts move charge from anions to cations, so they compare only between sites with like neighbours, and to about 0.03 electron. In our tests an imbalance of under 0.2 electron followed the gradient poorly. In a few test crystals an s electron was worth about +3.6 mm/s of shift, and a p electron −0.4."]}, "run_times": {"this_property": ["r²SCAN single point with electric field gradients (16 atoms, 96 k-points): 17 s on 16 vCPUs (AMD EPYC).", "r²SCAN single point (16 atoms, 96 k-points): 19 s on 16 vCPUs (AMD EPYC).", "Together these used 9.6 vCPU-minutes."]}}